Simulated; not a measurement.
{"formula": "Na2PbVBr6", "space_group": "R3", "property": "refractive index and optical absorption", "method": {"name": "r²SCAN+U+rVV10 by independent particles, moved to HSE06's gap, without excitons, local fields, phonons or spin–orbit coupling", "program": "dft", "known_error": "We have no test on magnets, and in our tests on 54 other crystals with direct gaps over 1.2 eV, it missed the refractive index measured below the gap by 3% on average."}, "notes": ["In a magnet one shift for all transitions is crude, and those within an ion's own shell, which colour many such crystals, are missing. If p, d or f levels of Pb form a band edge, spin–orbit coupling mixes them, which can brighten a weak or forbidden transition, though not one that parity forbids.", "Spin–orbit coupling, which is left out, narrows the band gap by an estimated 0.46 eV, and may move the onsets by as much. A solar cell's efficiency could be far from this one.", "The onsets share the error of HSE06's gap. In our tests on 44 magnetic insulators of 3d metals, HSE06 missed the measured gap, mostly an edge of absorption, by 0.7 eV on average, and was usually too wide.", "Coordinates of k are in the reciprocal axes of the conventional cell.", "The remaining notes are on the crystal's structure and ground state.", "In our tests on five chlorides and bromides, the gap in r²SCAN with a U was up to 1.5 eV too narrow.", "With spin–orbit coupling a gap in r²SCAN+U+rVV10 is usually too narrow, so it needn't be nearer the real one than the gap without.", "r²SCAN+U+rVV10 can choose the wrong magnetic order, or give one to a crystal that really has none."], "caution": "The crystal's structure or ground state is in some doubt; see the notes after the results.", "values": {"refractive_index_at_long_wavelengths": 1.94, "electronic_permittivity": 3.75, "refractive_index_at_589_nm": 2.0, "birefringence_at_long_wavelengths": 0.001, "birefringence_at_589_nm": 0.001, "abbe_number": 20, "onset_of_direct_absorption_at_1_per_μm_eV": 3.61, "onset_above_band_gap_eV": 0.22, "onset_of_direct_absorption_at_10_per_μm_eV": 4.38, "direct_absorption_at_589_nm_per_μm": 0, "efficiency_of_an_ideal_solar_cell_0.5_μm_thick_by_direct_absorption_percent": 0.8}, "structure": {"cell": {"a": 7.205, "c": 19.481}, "sites": [["Na", "3a", 0, 0, 0], ["Na", "3a", 0, 0, 0.4898], ["Pb", "3a", 0, 0, 0.1909], ["V", "3a", 0, 0, 0.6835], ["Br", "9b", 0.0132, 0.3654, 0.4244], ["Br", "9b", 0.0376, 0.662, 0.266]], "relaxed_in": "r²SCAN+U+rVV10 (U = 1 eV on V)", "starting_structure": "a calculated one from the Alexandria database"}, "ground_state": {"method": "r²SCAN+U+rVV10", "program": "dft", "energy_above_hull_meV_per_atom": 53, "magnetic_order": "ferromagnetic", "kind_of_order_is_decided_in_this_method": false}, "notes_on_the_results": {"notes": ["Every transition is moved up by 0.83 eV, which makes the least direct gap 3.51 eV, as in HSE06. The band gap in HSE06 is 3.39 eV, and without phonons nothing is absorbed between the two.", "The transition across r²SCAN+U+rVV10's least direct gap, at the zone-boundary point k = (0.5, 0, 0.5), is weak: its Kane energy 2|p|²/m is 0.01 eV, as a mean over polarisations (0.02 across c and 0.00 along c). The first transition at that point whose mean Kane energy is 1 eV or more lies 1.66 eV higher.", "The polarisations' onsets lie close together: their spread, from where one reaches 1 per μm to where all do, is 0.01 eV.", "Up to 11 eV, the mean ε₂, smoothed by 0.1 eV, has peaks of 0.76 at 4.4 eV and 5.7 at 6.0 eV.", "The remaining notes are on the crystal's structure and ground state.", "The magnetic order is undecided, since the lowest states are too close to rank with confidence. The spins lie 7.2 Å or more apart and hardly couple, so they would be paramagnetic at all but the lowest temperatures.", "The gap depends on the order: in r²SCAN+U+rVV10 and on the same k-points, another state, with opposed spins and no net moment, has a gap that is 0.21 eV wider."]}, "run_times": {"this_property": ["HSE06 single point with band energies (10 atoms, 3×3×3 k-mesh, bands at 3 k-points, spin-polarised): 58 s on 16 vCPUs (Intel Xeon).", "r²SCAN+U+rVV10 single point with independent-particle optics (10 atoms, 200 k-points, 102 bands, k·p interpolation between the k-points, spin-polarised): 93 s on 16 vCPUs (Intel Xeon).", "r²SCAN+U+rVV10 single point with independent-particle optics (10 atoms, 200 k-points, 1 k-point for the optics, 28 empty bands, spin-polarised): 74 s on 16 vCPUs (Intel Xeon).", "Together these used 60 vCPU-minutes."]}}